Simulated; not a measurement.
{"material": "amorphous Ge₂₈As₂₇Te₂₆S₁₉", "nominal_atomic_percent": {"As": 27.0, "Ge": 28.0, "S": 19.0, "Te": 26.0}, "how_its_cells_were_made": "A learned potential (a NEP) cooled 6 melts of about 100 atoms (starting temperature 1200 K) at 0.7 K/ps, under 0.3 GPa, and another, PET-MAD, annealed them. VASP, in r²SCAN+rVV10 without spin, then relaxed each glass's atoms and volume at 0 K. The melts were cooled under a load, which was chosen to bring six trial glasses near their measured densities. So fast a quench leaves more disorder than a real glass has, and the composition may really crystallise or unmix.", "cell": "Number 2 of 6. One cell's values scatter about the glass's.", "atoms_in_the_cell": {"As": 28, "Ge": 29, "S": 20, "Te": 27}, "structure": {"method": "A learned potential's quench, last relaxed in r²SCAN+rVV10 by our DFT code.", "cubic_cell_side_angstrom": 14.486, "positions_angstrom": {"As": [[7.32, 6.69, 6.18], [12.65, 9.49, 0.5], [8.94, 4.41, 8.11], [13.49, 1.23, 14.46], [6.58, 3.11, 10.53], [7.97, 2.23, 8.67], [7.38, 9.98, 1.21], [3.34, 11.82, 11.09], [7.18, 1.75, 12.5], [9.55, 1.08, 12.24], [12.73, 1.19, 10.67], [10.73, 7.14, 8.71], [10.32, 4.91, 11.38], [12.85, 2.76, 12.61], [4.89, 0.39, 8.43], [8.55, 7.54, 4.11], [10.48, 3.19, 13.18], [5.38, 11.14, 2.36], [12.77, 4.5, 8.69], [0.42, 10.65, 12.94], [4.83, 10.95, 9.28], [14.11, 2.43, 9.01], [6.96, 7.72, 2.06], [13.05, 13.67, 13.17], [3.9, 4.3, 12.16], [10.7, 3.36, 9.49], [0.2, 14.4, 11.46], [3.54, 11.13, 0.6]], "Ge": [[9.24, 10.52, 2.84], [1.77, 9.41, 14.4], [4.75, 11.05, 12.95], [8.15, 10.66, 10.18], [1.18, 4.15, 5.51], [8.46, 7.87, 8.12], [4.93, 9.64, 5.73], [7.86, 5.1, 11.36], [8.39, 6.59, 0.31], [11.87, 7.4, 13.94], [12.95, 1.27, 7.08], [3.13, 4.5, 14.46], [1.89, 1.77, 5.58], [2.74, 10.15, 6.74], [3.43, 7.79, 13.6], [4.54, 12.69, 7.44], [12.24, 3.55, 6.44], [12.26, 12.53, 8.51], [11.94, 8.85, 10.14], [6.49, 14.04, 11.6], [13.29, 9.4, 6.96], [0.07, 12.37, 0.08], [8.25, 1.98, 3.17], [4.08, 3.26, 3.1], [3.7, 3.86, 8.59], [9.36, 0.15, 0.06], [6.16, 1.97, 7.02], [0.28, 4.72, 12.55], [11.37, 13.01, 1.9]], "S": [[12.32, 11.4, 6.59], [13.91, 9.14, 9.06], [2.48, 12.38, 6.61], [3.52, 1.3, 4.12], [5.34, 8.87, 13.09], [10.28, 12.51, 0.02], [9.72, 7.7, 13.35], [11.26, 14.42, 7.77], [13.42, 12.23, 2.14], [3.88, 2.64, 0.94], [8.53, 9.69, 4.78], [8.22, 10.06, 7.95], [10.02, 12.53, 3.6], [3.01, 9.6, 8.9], [4.93, 3.78, 6.59], [0.91, 4.65, 0.25], [4.07, 6.39, 0.74], [7.0, 5.35, 13.44], [13.55, 4.28, 4.76], [5.35, 7.66, 6.68]], "Te": [[11.17, 8.8, 2.61], [7.17, 0.24, 1.42], [4.19, 9.05, 3.31], [6.9, 7.19, 10.14], [1.57, 5.34, 7.74], [14.37, 0.14, 5.2], [7.09, 12.11, 13.26], [0.84, 9.09, 5.37], [7.53, 0.55, 5.34], [12.29, 5.38, 1.07], [11.68, 7.48, 6.32], [0.21, 8.33, 1.65], [2.67, 6.5, 11.46], [2.51, 5.28, 3.63], [2.29, 13.3, 1.15], [9.66, 4.84, 1.79], [0.19, 12.74, 9.45], [6.24, 11.93, 5.61], [6.55, 4.07, 3.35], [11.29, 1.23, 1.66], [3.9, 14.26, 11.81], [1.89, 2.75, 11.61], [2.5, 1.38, 8.14], [13.27, 7.04, 11.74], [7.6, 13.24, 9.39], [10.93, 11.37, 10.5], [9.82, 4.07, 5.67]]}}, "density": {"method": "The volume that VASP's r²SCAN+rVV10 gave after the learned potential's quench.", "known_error": "It was about 4% under the measured density in 32 chalcogenide glasses and films.", "g_per_cm3": 4.53}, "thermal_conductivity": {"method": "Calculated by the harmonic theory of Allen and Feldman, in r²SCAN+rVV10 without spin, by our plane-wave PAW DFT code. That relaxed the cell's atoms again at its volume, to 0.003 eV/Å, and found its force constants by perturbation theory, at 300 eV and Γ. They were interpolated to 4×4×4 wavevectors, with the long-ranged forces of the Born charges. A mode's diffusivity sums its couplings to the others by the heat flux, and we gave that sum's delta function a Gaussian's standard deviation of 0.43 meV, which is four spacings of the lower half of the modes. The modes have Bose–Einstein statistics, and the structure is frozen at every temperature. Anharmonicity, the long free paths of sound waves, any electrons' heat and a film's interfaces are left out.", "known_error": "It usually reads low, and it failed its check on changes. For about 35 chalcogenide glasses and films at room temperature, it gave a median of about 0.75 of the measured value, and 0.6 to 1.15 for eight in ten. Most bulk selenides read about 0.7, as did Ge₂Sb₂Te₅, the best-measured film, while one laboratory's films and two Te-rich glasses mostly read high. It followed the changes among bulk Ge–Ga–Se glasses, but among like tellurides it did worse than assuming none. Other temperatures are unchecked, and many such glasses soften or crystallise below 600 K.", "at_300_k_w_per_m_k": 0.148, "along_x_y_and_z_at_300_k_w_per_m_k": [0.157, 0.142, 0.144], "by_temperature_w_per_m_k": {"100 K": 0.133, "150 K": 0.141, "200 K": 0.145, "250 K": 0.147, "300 K": 0.148, "400 K": 0.149, "500 K": 0.149, "600 K": 0.15}}, "dielectric_response": {"method": "Perturbation theory in r²SCAN+rVV10 by our DFT code, on one shifted k-point, with the ions' part from the harmonic modes at Γ. One soft mode can dominate that part in a cell.", "known_error": "These weren't checked against measurements, and defect levels in a quenched cell's gap can inflate them. In 99 chalcogenide cells the electronic constant was a median 6% above that of a method in VASP, and the static one 9%. In this cell, the program warned that the k-points may be too few for this response.", "electronic_dielectric_constant": 11.1, "static_dielectric_constant": 17.6, "mean_born_charges_e": {"As": 0.14, "Ge": 2.13, "S": -2.0, "Te": -0.96}}, "run_times": ["r²SCAN+rVV10 relaxation, perturbation theory with a field and Allen–Feldman sums in our DFT code (104 atoms): 964 s on 16 vCPUs (AMD EPYC)."]}